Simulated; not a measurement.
{"formula": "Li3Mo(PO4)2", "space_group": "C2/m", "property": "magnetic ground state among collinear orders", "method": {"name": "r²SCAN+U (U = 2.7 eV on Mo)", "program": "dft", "known_error": "On oxides and halides with a U in our tests, it told rightly whether a magnet has a net moment or is an antiferromagnet in 158 of 184, missed measured ordered moments by 0.3 μB on average, and gave an order to 10 of 11 that really have none. Its competing phases and elements may have used any of our builds. Put on one zero, their energies agreed within 0.13 meV per atom in nine of ten, but about one magnetic run in fifty ended in another state."}, "notes": ["The moments are spins alone, and a site's is that within a sphere whose radius is about 0.4 of its atom's shortest bond. That holds only a third to three quarters of a 4d or 5d ion's spin.", "The gap in r²SCAN+U may be too narrow, but a U on Mo or W can also open a gap in a crystal that is really a metal."], "caution": "Some of these results are doubtful; see the notes after them.", "structure": {"cell": {"a": 8.315, "b": 5.509, "c": 6.153, "beta": 90.15}, "sites": [["Li", "2a", 0, 0, 0], ["Li", "4i", 0.3327, 0, 0.2198], ["Mo", "2c", 0, 0, 0.5], ["P", "4i", 0.3517, 0, 0.7382], ["O", "4i", 0.2425, 0, 0.9327], ["O", "4i", 0.2546, 0, 0.5242], ["O", "8j", 0.0325, 0.2761, 0.2585]], "relaxed_in": "r²SCAN+U (U = 2.7 eV on Mo)", "starting_structure": "a calculated one from the Alexandria database"}, "values": {"magnetic_order": "antiferromagnetic", "kind_of_order_is_decided_in_this_method": true, "net_moment_μB_per_formula_unit": 0.0, "site_moments_μB": {"Mo": [1.8, -1.8]}, "list_of_orders": [{"order": "the ground state's order (spins opposed in half of the Mo–Mo pairs at 4.99 Å and all at 6.15 Å)", "energy_meV_per_magnetic_atom": -4.1}, {"order": "spins opposed in half of the Mo–Mo pairs at 4.99 Å and none at 6.15 Å", "energy_meV_per_magnetic_atom": -4.0}, {"order": "spins opposed in all of the Mo–Mo pairs at 4.99 Å and all at 6.15 Å", "energy_meV_per_magnetic_atom": -0.1}, {"order": "spins opposed in none of the Mo–Mo pairs at 4.99 Å and all at 6.15 Å", "energy_meV_per_magnetic_atom": -0.1}, {"order": "parallel spins", "energy_meV_per_magnetic_atom": 0}]}, "ground_state": {"method": "r²SCAN+U", "program": "dft", "energy_above_hull_meV_per_atom": 11}, "notes_on_the_results": {"notes": ["By their coarse meshes of k-points, the list's energies can be several meV off.", "Spins are opposed in half of the Mo–Mo pairs at 4.99 Å and in all at 5.51 Å. The spins form alternating (111) layers, 3.7 Å apart.", "This is the lowest state found from seven collinear starts. The list's distances and energies, per Mo, are from rougher runs with fewer k-points, on the structure relaxed from parallel spins. With the full k-points, and relaxed only where that promised a gain, this state lies 4.1 meV per Mo below parallel spins. Relaxing this order promised next to no gain, so its structure is the one to which the parallel start relaxed. The list leaves out further states, from 0.0 up."]}}